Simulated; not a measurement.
{"formula": "CsNpTe2", "space_group": "P6_3/mmc", "property": "relaxed structure and formation energy", "method": {"name": "r²SCAN+rVV10", "program": "dft", "known_error": "On compounds of Pa to Cm in our tests, with or without rVV10, it missed over 50 measured formation enthalpies by 0.07 to 0.08 eV per atom and 147 volumes by 2.2% on average."}, "notes": ["A learned potential took the relaxation's first steps, and DFT finished it. No distortion of lower symmetry was looked for, except any that an order of spins or orbitals brings, so the crystal may be unstable against one.", "The values with spin–orbit coupling rest on a further run, with no atom moved and the spins started along c. All the others leave it out. With Pa to Cm we haven't tested the coupling's effect on the formation energy against measurement, and it can differ much between functionals and between programs.", "The hull is built from a list of measured and predicted phases of these elements, in the same method. Most of those were relaxed by a learned potential and then loosely by DFT, which in a few left the potential's cell as it was.", "In our tests the cohesive energies of Th to Cm missed by up to 1 eV per atom.", "The formation energy is relative to bcc Cs, α-Np and trigonal Te.", "Our list of phases has no other structure of this formula, so none was compared.", "A partly filled 5f shell has several states in r²SCAN, and a calculation can end in one that is up to 0.1 eV per atom above the lowest, with another gap and another ranking of the magnetic orders.", "The moments on neptunium are the spins alone, without the orbital moment, which opposes the spin and is usually as large or larger. The real moments on neptunium, and their order, may be quite different, or they may vanish.", "Neptunium has no stable isotope, so this crystal is radioactive.", "Its two gaps alone don't show whether spin–orbit coupling has inverted the bands.", "With moments on an open 5f shell, the gap in r²SCAN+rVV10 was typically one to two thirds of HSE06's in our tests, both without spin–orbit coupling, which may narrow them.", "With spin–orbit coupling a gap in r²SCAN+rVV10 is usually too narrow, unless the bands are inverted, so it needn't be nearer the real one than the gap without.", "r²SCAN+rVV10 can choose the wrong magnetic order, or give one to a crystal that really has none."], "caution": "Some of these results are doubtful; see the notes after them.", "structure": {"cell": {"a": 4.619, "c": 17.724}, "sites": [["Cs", "2c", "1/3", "2/3", 0.25], ["Np", "2a", 0, 0, 0], ["Te", "4f", "1/3", "2/3", 0.5979]], "relaxed_in": "r²SCAN+rVV10", "before_relaxation": {"source": "a calculated one from the Alexandria database", "space_group": "P6_3/mmc", "cell": {"a": 4.617, "c": 17.811}, "sites": [["Cs", "2c", "1/3", "2/3", 0.25], ["Np", "2a", 0, 0, 0], ["Te", "4f", "1/3", "2/3", 0.5953]]}}, "values": {"formation_energy_eV_per_atom": -1.447, "energy_above_hull_meV_per_atom": 0, "cohesive_energy_eV_per_atom": 4.12, "band_gap_eV": 0.66, "gap_is_direct": false, "least_direct_gap_eV": 0.9, "density_g_per_cm3": 6.34, "volume_Å3_per_atom": 40.93, "magnetic_order": "ferromagnetic", "kind_of_order_is_decided_in_this_method": false, "net_moment_μB_per_formula_unit": 4.0, "formation_energy_with_spin_orbit_eV_per_atom": -1.39, "band_gap_with_spin_orbit_eV": 0.35, "dimensions_of_bonding": 3, "is_polar": false, "nearest_neighbours_Å": {"Np–Te": 3.18, "Cs–Te": 3.79}, "neighbours": {"Cs": "6 Te at 3.79 Å [CsTe₆ trigonal prism]", "Np": "6 Te at 3.18 Å [NpTe₆ octahedron, angles 87 to 93°]", "Te": "3 Np at 3.18 Å and 3 Cs at 3.79 Å"}, "lowest_mixture_of_other_formulas": null, "energy_above_that_mixture_meV_per_atom": null}, "notes_on_the_results": {"notes": ["Through its 6 Te, Np shares edges with 6 Np. That count leaves out Cs.", "The relaxed crystal is itself among the listed phases, one from Alexandria.", "The magnetic order is undecided, since the lowest states are too close to rank with confidence.", "A distortion to a lower symmetry shifts atoms by up to 0.02 Å, which is averaged out in the structure that is given.", "The band gap is indirect, from Γ to M. Both edges of the gap belong to the majority spin. The least direct gap within one spin lies at M.", "A run with spin–orbit coupling can settle in several states, so it was started both afresh and from the saved density of a run without the coupling. The start from the density gives the values with the coupling, since it ended 181 meV per Np atom below the fresh start, which had no gap, or one under 0.05 eV. These starts can't rule out a still lower state. Each run that read the density was on the DFT code, and its time includes a repeat of the run that saved it."]}, "run_times": {"relaxation_and_ground_state": ["The learned potential PET-OMat, first guess at the structure, which DFT may not use (8 atoms): 7 s on 4 vCPUs (AMD EPYC).", "r²SCAN+rVV10 single point, 12 runs (spin-polarised): from 32 s (8 atoms, 48 k-points, light settings) to 96 s (8 atoms, 128 k-points, light settings) on 4 vCPUs (AMD EPYC), summing to 11 min.", "r²SCAN+rVV10 single point, 12 runs (spin-polarised): from 31 s (16 atoms, 64 k-points, light settings) to 2.8 min (16 atoms, 128 k-points) on 16 vCPUs (AMD EPYC), summing to 13 min.", "r²SCAN+rVV10 relaxation, 8 runs (spin-polarised): from 44 s (8 atoms, 192 k-points, 3 steps) to 4.5 min (16 atoms, 30 k-points, 8 steps) on 16 vCPUs (AMD EPYC), summing to 16 min.", "r²SCAN+rVV10 single point with band energies, 2 runs (8 atoms, 128 k-points, spin-polarised): 62 s (bands at 17 k-points) and 74 s (bands at 106 k-points) on 16 vCPUs (AMD EPYC).", "r²SCAN+rVV10 single point with band energies (8 atoms, 48 k-points, bands at 11 k-points, spin-polarised): 2.4 min on 4 vCPUs (AMD EPYC).", "r²SCAN+rVV10+SOC single point with band energies (8 atoms, 48 k-points, bands at 11 k-points): 6.1 min on 16 vCPUs (AMD EPYC).", "r²SCAN+rVV10+SOC single point with band energies, 2 runs (8 atoms, 48 k-points): 11 min (bands at 11 k-points) and 26 min (with a search for the band edges over many further k-points) on 4 vCPUs (Intel Xeon).", "Together these used 13 vCPU-hours."]}}